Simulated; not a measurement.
{"conductor": "MoP (WC type)", "space_group": "P-6m2 (187)", "shape": "a free-standing (10-10) film whose faces are the two unlike sides of one cut, with the upper ending in P", "atoms_in_the_bare_cut's_repeat": "Mo2P2", "nominal_thickness_nm_at_r²SCAN's_lattice": 0.56, "series": ["The (10-10) films of MoP (WC type) whose faces are the two unlike sides of one cut, with the upper ending in P"], "about": "The ballistic conductance counts the channels that are open along the current, with the atoms at rest. It's the most that this perfect periodic structure could pass, with ideal contacts, and isn't a resistivity: a real line conducts far less once it's longer than a mean free path, and roughness can scatter its surface's states most.", "method": "Plane-wave PAW DFT in VASP, in r²SCAN, PBEsol, RPBE and PBEsol+SOC, at 450 eV, with the datasets P and Mo_pv, about 15 Å of vacuum and no dipole correction. The structure is r²SCAN's, and in PBEsol and RPBE it's scaled evenly to that method's own bulk volume, without being relaxed again. PBEsol+SOC adds spin–orbit coupling to PBEsol's converged potential, without further self-consistency. The self-consistent run, which gives the work function, has a Gaussian smearing of 0.06 eV, and k-points that span 60 Å or more. In its fixed potential we took the bands and their slopes at 540 k-points in r²SCAN, on a mesh that is 2 times as fine near the Fermi level. Our own script then continued each level linearly across its cell of that mesh, found the chemical potential at 300 K, and averaged the number of open channels over the electrons' energies. The bulk's values are calculated likewise, along the same direction. The nominal thickness is that of a layer that holds the conductor's atoms at the bulk's mean volume for an atom. The excess energy is at 0 K, over as much of the bulk crystal as its atoms make. 1 fΩ m² is 10⁻¹⁵ Ω m², and one quantum is 77.5 µS.", "structure_found_by": "It's a flat cut through the crystal. It keeps r²SCAN's bulk lattice along its plane, in the shortest repeat. PBEsol relaxed all its atoms, both as cut and from a shaken start with no symmetry. The shaken one ended no lower, to within 4 meV, so r²SCAN then relaxed the other. Longer repeats and other packings weren't searched, so it needn't be the lowest form, and a real film might reconstruct or break up. r²SCAN's relaxation has 0.1 eV of smearing, and k-points that span 40 Å or more. With those it also tried a start with parallel moments and one with mixed signs. No moment of 0.1 μB stayed that lowers the cell by 3 meV, so the final runs start with no spin.", "tests": "Our sums gave free electrons' exact conductance within 1% in one, two and three dimensions, but they can miscount at a node or a small gap, usually upwards, unless the mesh there is very fine. Several metals' bulk conductances are within about 1% of those that a second code, our DFT code, gave by another method, and CoSi's and CuAl2's within 3%. A finer mesh moved most tested bulks' by at most about 1%. In seven films, of Cu, Ru, Mo, NiAl, MoP, CoSi and NbAs, a cutoff of 600 eV, 5 Å more vacuum, denser k-points or a finer mesh for the bands moved r²SCAN's conductance by at most 1.1%, its excess energy by 0.4% and its work function by 0.03 eV (0.7%). ", "lab_check": "The conductance hasn't been checked against measurements. The work functions missed our check, on 24 clean faces of ten elements, in films of 1.5 nm or more, against Derry, Kern and Worth's recommended values (as arXiv:1902.07811 quotes them). On average r²SCAN's were 0.28 eV (5.9%) off, PBEsol's 0.20 eV (4.2%) and RPBE's 0.41 eV (8.7%), mostly too low, where our mark was 5%. Their changes between faces were 38 to 43% off, against a mark of 35%, though about 89% had the right sign.", "results": {"r²SCAN": {"ballistic_conductance_along": {"[0001]": {"in_quanta_of_2e2_over_h_per_nm_of_width": 4.03, "per_area_of_the_cross_section_per_fOhm_m2": 0.557, "the_bulk's_per_fOhm_m2": 0.734, "over_the_bulk's": 0.759, "quanta_with_the_chemical_potential_shifted_by_eV": {"-0.2": 6.75, "-0.1": 5.52, "+0.1": 4.18, "+0.2": 4.6}, "conductivity_over_the_bulk's_if_all_states_had_one_lifetime": 0.483}, "[1-210]": {"in_quanta_of_2e2_over_h_per_nm_of_width": 3.31, "per_area_of_the_cross_section_per_fOhm_m2": 0.458, "the_bulk's_per_fOhm_m2": 0.6, "over_the_bulk's": 0.764, "quanta_with_the_chemical_potential_shifted_by_eV": {"-0.2": 4.21, "-0.1": 3.72, "+0.1": 3.61, "+0.2": 3.98}, "conductivity_over_the_bulk's_if_all_states_had_one_lifetime": 0.475}}, "density_of_states_at_the_chemical_potential_per_eV_and_atom_of_the_conductor": 0.455, "the_bulk's_density_of_states": 0.369, "mean_of_the_two_faces'_work_functions_eV": 4.79, "excess_energy_eV_per_atom": 0.715, "excess_energy_per_nominal_surface_J_m2": 2.23}, "PBEsol": {"lengths_scaled_by": 0.993, "ballistic_conductance_along": {"[0001]": {"in_quanta_of_2e2_over_h_per_nm_of_width": 4.88, "per_area_of_the_cross_section_per_fOhm_m2": 0.679, "the_bulk's_per_fOhm_m2": 0.758, "over_the_bulk's": 0.895, "quanta_with_the_chemical_potential_shifted_by_eV": {"-0.2": 7.07, "-0.1": 6.14, "+0.1": 4.67, "+0.2": 5.02}, "conductivity_over_the_bulk's_if_all_states_had_one_lifetime": 0.564}, "[1-210]": {"in_quanta_of_2e2_over_h_per_nm_of_width": 3.9, "per_area_of_the_cross_section_per_fOhm_m2": 0.544, "the_bulk's_per_fOhm_m2": 0.628, "over_the_bulk's": 0.866, "quanta_with_the_chemical_potential_shifted_by_eV": {"-0.2": 4.52, "-0.1": 4.1, "+0.1": 4.05, "+0.2": 4.48}, "conductivity_over_the_bulk's_if_all_states_had_one_lifetime": 0.553}}, "density_of_states_at_the_chemical_potential_per_eV_and_atom_of_the_conductor": 0.564, "the_bulk's_density_of_states": 0.384, "mean_of_the_two_faces'_work_functions_eV": 4.85, "excess_energy_eV_per_atom": 0.756, "excess_energy_per_nominal_surface_J_m2": 2.39}, "RPBE": {"lengths_scaled_by": 1.0061, "ballistic_conductance_along": {"[0001]": {"in_quanta_of_2e2_over_h_per_nm_of_width": 4.27, "per_area_of_the_cross_section_per_fOhm_m2": 0.586, "the_bulk's_per_fOhm_m2": 0.737, "over_the_bulk's": 0.796, "quanta_with_the_chemical_potential_shifted_by_eV": {"-0.2": 6.98, "-0.1": 5.78, "+0.1": 4.39, "+0.2": 4.78}, "conductivity_over_the_bulk's_if_all_states_had_one_lifetime": 0.5}, "[1-210]": {"in_quanta_of_2e2_over_h_per_nm_of_width": 3.52, "per_area_of_the_cross_section_per_fOhm_m2": 0.484, "the_bulk's_per_fOhm_m2": 0.604, "over_the_bulk's": 0.801, "quanta_with_the_chemical_potential_shifted_by_eV": {"-0.2": 4.36, "-0.1": 3.83, "+0.1": 3.84, "+0.2": 4.33}, "conductivity_over_the_bulk's_if_all_states_had_one_lifetime": 0.509}}, "density_of_states_at_the_chemical_potential_per_eV_and_atom_of_the_conductor": 0.536, "the_bulk's_density_of_states": 0.408, "mean_of_the_two_faces'_work_functions_eV": 4.61, "excess_energy_eV_per_atom": 0.615, "excess_energy_per_nominal_surface_J_m2": 1.89}, "PBEsol+SOC": {"lengths_scaled_by": 0.993, "ballistic_conductance_along": {"[0001]": {"in_quanta_of_2e2_over_h_per_nm_of_width": 4.89, "per_area_of_the_cross_section_per_fOhm_m2": 0.681, "the_bulk's_per_fOhm_m2": 0.757, "over_the_bulk's": 0.899, "quanta_with_the_chemical_potential_shifted_by_eV": {"-0.2": 7.07, "-0.1": 6.09, "+0.1": 4.65, "+0.2": 4.97}, "conductivity_over_the_bulk's_if_all_states_had_one_lifetime": 0.567}, "[1-210]": {"in_quanta_of_2e2_over_h_per_nm_of_width": 3.89, "per_area_of_the_cross_section_per_fOhm_m2": 0.542, "the_bulk's_per_fOhm_m2": 0.627, "over_the_bulk's": 0.864, "quanta_with_the_chemical_potential_shifted_by_eV": {"-0.2": 4.47, "-0.1": 4.07, "+0.1": 4.04, "+0.2": 4.45}, "conductivity_over_the_bulk's_if_all_states_had_one_lifetime": 0.545}}, "density_of_states_at_the_chemical_potential_per_eV_and_atom_of_the_conductor": 0.561, "the_bulk's_density_of_states": 0.385}}, "agreement_on_the_conductance_per_area": {"[0001]": {"range_across_methods_as_percent_of_their_mean": 20, "it_is": "below the bulk's in every method"}, "[1-210]": {"range_across_methods_as_percent_of_their_mean": 17, "it_is": "below the bulk's in every method"}}, "inside_the_film": {"about": "In r²SCAN. The shares of the conductance along [0001] weigh each state by its projections on the atoms' spheres, which favour d orbitals.", "layers": 4, "spacings_of_the_top_layers_in_the_bulk_and_here_A": [[0.934, 1.026], [1.868, 1.857], [0.934, 0.674]], "percent_of_the_conductance_by_layer_from_the_top": [["P", 9.6], ["Mo", 23.5], ["P", 3.4], ["Mo", 63.5]]}, "structure_in_r²SCAN": {"repeat_A": [[3.1801, 0.0, 0.0], [0.0, 3.2359, 0.0]], "currents'_directions": {"[0001]": [1.0, 0.0, 0.0], "[1-210]": [0.0, -1.0, 0.0]}, "atoms_A": [["Mo", 3.18, -1.618, 7.659], ["P", 1.59, 0.0, 8.334], ["Mo", 3.18, 0.0, 10.19], ["P", 1.59, -1.618, 11.216]]}, "run_times": ["r²SCAN relaxation of a bulk crystal, in VASP, 2 runs (2 atoms): 23 to 80 s each on 16 vCPUs (AMD EPYC).", "r²SCAN bands of a bulk crystal, in VASP (2 atoms): 307 s on 16 vCPUs (AMD EPYC).", "PBEsol relaxation of a bulk crystal, in VASP, 2 runs (2 atoms): 12 to 25 s each on 16 vCPUs (AMD EPYC).", "PBEsol bands of a bulk crystal, in VASP (2 atoms): 85 s on 16 vCPUs (Intel Xeon).", "RPBE relaxation of a bulk crystal, in VASP, 2 runs (2 atoms): 9 to 28 s each on 16 vCPUs (AMD EPYC).", "RPBE bands of a bulk crystal, in VASP (2 atoms): 112 s on 16 vCPUs (AMD EPYC).", "PBEsol bands with spin–orbit coupling of a bulk crystal, in VASP (2 atoms): 344 s on 16 vCPUs (AMD EPYC).", "PBEsol relaxation of a film, in VASP, 2 runs (4 atoms): 52 to 165 s each on 16 vCPUs (AMD EPYC, Intel Xeon).", "r²SCAN relaxation of a film, in VASP (4 atoms): 170 s on 16 vCPUs (Intel Xeon).", "r²SCAN single point of a film, in VASP, 2 runs (4 atoms): 225 to 336 s each on 16 vCPUs (AMD EPYC, Intel Xeon).", "r²SCAN bands of a film, in VASP (4 atoms): 912 s on 16 vCPUs (Intel Xeon).", "r²SCAN single point of a bulk crystal, in VASP (2 atoms): 281 s on 16 vCPUs (Intel Xeon).", "PBEsol bands of a film, in VASP (4 atoms): 485 s on 16 vCPUs (AMD EPYC).", "PBEsol single point of a bulk crystal, in VASP (2 atoms): 63 s on 16 vCPUs (Intel Xeon).", "RPBE bands of a film, in VASP (4 atoms): 470 s on 16 vCPUs (AMD EPYC).", "RPBE single point of a bulk crystal, in VASP (2 atoms): 49 s on 16 vCPUs (Intel Xeon).", "PBEsol bands with spin–orbit coupling of a film, in VASP (4 atoms): 1,532 s on 16 vCPUs (Intel Xeon)."]}